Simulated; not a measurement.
{"formula": "AgBiCu2F8", "space_group": "I422", "property": "effective masses", "method": {"name": "r²SCAN without spin–orbit coupling or phonons, as the bare bands' conductivity masses, averaged over each edge's carriers at 300 K", "program": "The DFT code and BoltzTraP2 26.3.1", "known_error": "We have no test on magnets or on bands as narrow as its electrons' and holes', whose masses depend strongly on the functional, and whose real carriers often hop as small polarons."}, "notes": ["A carrier's mass is the harmonic mean over directions.", "The distance to the next band is the least at one k-point, among the states within 0.1 eV of the edge.", "Spin–orbit coupling on its heavy atoms can change the masses markedly.", "Spin–orbit coupling splits a degenerate valence top, and can make the holes' density-of-states mass lighter.", "The moments are held in their order, which a real crystal may have lost at 300 K. Another order, even of nearly the same energy, can halve or double a heavy mass.", "Values are capped at 50 mₑ. A heavier mass is only rough, and the interpolation's noise can make it far too light.", "The remaining notes are on the crystal's structure and ground state.", "With spin–orbit coupling a gap in r²SCAN is usually too narrow, so it needn't be nearer the real one than the gap without.", "r²SCAN can choose the wrong magnetic order, or give one to a crystal that really has none."], "caution": "Some of these results are doubtful; see the notes after them.", "values": {"electron_mass_mₑ": 16, "electron_masses_by_direction_mₑ": {"in the ab plane": 13, "along c": 35}, "electron_density_of_states_mass_mₑ": 14, "effective_density_of_conduction_states_at_300_K_per_cm3": 1.4e+21, "distance_to_the_next_conduction_band_of_its_spin_eV": 0.0, "hole_mass_mₑ": "over 50", "hole_masses_by_direction_mₑ": {"in the ab plane": "over 50", "along c": "over 50"}, "hole_density_of_states_mass_mₑ": 39, "effective_density_of_valence_states_at_300_K_per_cm3": 6.1e+21, "distance_to_the_next_valence_band_of_its_spin_eV": 0.0}, "structure": {"cell": {"a": 5.546, "c": 10.474}, "sites": [["Ag", "2a", 0, 0, 0], ["Bi", "2b", 0, 0, 0.5], ["Cu", "4d", 0, 0.5, 0.25], ["F", "16k", 0.1623, 0.3146, 0.625]], "relaxed_in": "r²SCAN", "starting_structure": "a calculated one, made by putting other elements into a structure from the Materials Project or the Crystallography Open Database and relaxing it with the learned potential PET-OMat"}, "ground_state": {"method": "r²SCAN", "program": "dft", "energy_above_hull_meV_per_atom": 1, "magnetic_order": "antiferromagnetic"}, "notes_on_the_results": {"notes": ["Two bands of one spin meet at the conduction bottom.", "Holes: 75 mₑ in the ab plane and 93 along c, with a harmonic mean of 80. Their density-of-states mass, with all bands and valleys, is 38.8 mₑ. Two bands of one spin meet at the edge.", "The gap of these bands, 1.52 eV, is well under HSE06's, 3.92, but HSE06 can overstate the gaps of such compounds, so either may be the nearer.", "The magnetic cell is twice as large as the crystal's primitive cell. That folds the bands, so the next band can be the same one, brought from another wavevector.", "A check of the slopes at some points suggests that the interpolation makes the holes about 12% too heavy.", "The remaining notes are on the crystal's structure and ground state.", "Without a U, the gap in r²SCAN of a compound with moments on an open d shell can be several times too narrow."]}, "run_times": {"this_property": ["r²SCAN single point with band energies, 4 runs (24 atoms, 128 k-points, spin-polarised): from 26 s (bands at 30 k-points) to 2.8 min (bands at 320 k-points) on 16 vCPUs (AMD EPYC), summing to 6.7 min.", "BoltzTraP2, band interpolation and Boltzmann transport (24 atoms, 22 bands, 45 irreducible k-points): 5 s on 4 vCPUs (AMD EPYC).", "Together these used 1.8 vCPU-hours."]}}